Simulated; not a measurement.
{"property": "capture of carriers at a defect's level", "host": "wurtzite ZnO", "formula": "ZnO", "space_group": "P6_3mc", "defect": "Li on a site of Zn next to a vacancy of Zn", "symbol": "Li_Zn–v_Zn", "level": "(+1/0)", "series": ["Capture at the levels of Li_Zn–v_Zn in wurtzite ZnO", "Capture at the (+1/0) level of Li_Zn in wurtzite ZnO, alone and with a neighbouring defect", "Capture at the (+1/0) level of v_Zn in wurtzite ZnO, alone and with a neighbouring defect"], "method": "Every value is calculated by DFT, and not measured, in our plane-wave PAW DFT code. Each is under its method's name: the screened hybrid HSE06; DD-r²SCAN, which is r²SCAN with a share of 1/ε∞ = 0.229 of unscreened exact exchange; the middle-range hybrid HISS; or plain r²SCAN, whose gap is too narrow. The cell has 140 sites, on r²SCAN's lattice, with one mean-value k-point and smooth cutoffs centred on 510 eV (HSE06 and HISS) and 540 eV (DD-r²SCAN and r²SCAN). Each charge's start came from a search of many sites, shapes and spins in r²SCAN and HSE06, on an earlier build, or from further HSE06 relaxations that bettered it. HSE06 relaxed those starts. To find two states that a downhill path joins, one charge's structure is then given the other charge and relaxed. Each method relaxed both states at those spins, and followed each along the line through the minima, with closed shells kept unpolarised. Lower electronic states were searched for at both minima's structures, and not at the other points. The points take a looser SCF tolerance than the default, which moved a test's energy by under 0.2 meV. Where the carrier leaves its orbital on the defect, the difference of the two curves is extended as a straight line. Levels have Kumagai and Oba's correction (Phys. Rev. B 89, 195205), and count from that method's own band edges. The ions beyond the cell are added, as a second vibration that a point charge displaces, to the relaxation energies, Huang–Rhys factors, light, barriers and cross-sections. Cross-sections follow Alkauskas, Yan and Van de Walle (Phys. Rev. B 90, 075202), on each method's anharmonic curves. All take HSE06's electron–phonon coupling with the bands within 26 meV of the edge, uncorrected for the cell's charge, and a point charge's Sommerfeld factor at HSE06's harmonic mean mass. That analysis is by our own code. There is no spin–orbit coupling, dispersion term, vibrational entropy or narrowing of the gap by vibrations.", "lab_check": {"result": "This kind missed most of the marks that were set before it was compared with measurements. Only its levels passed. The figures are HSE06's, mostly for Si, Ge and GaN, and no gate oxide or silicon nitride was checked.", "levels": "Passed in HSE06 and DD-r²SCAN, and missed in the other two. 55 of 57 were found, and missed by 0.13 eV on average (10% of the gap), and by up to 0.67. DD-r²SCAN's missed by 0.13, HISS's by 0.18 and r²SCAN's by 0.28. Differences within a host missed by 0.14 eV, which is 90% of their mean size, though those over 0.2 eV had the right sign in 93% of pairs. The only three in oxides (Ga₂O₃ and ZnO) were all about 0.4 eV too shallow (34 to 71% of their depth). HSE06's gaps of GaN and AlN are 8% too narrow, and the other hybrids' 5 to 16% too wide. Oxides' gaps may be further off.", "relaxation_energies": "Missed. 20 were too large by 0.17 eV on average (53% of the measured mean), as an offset and not a factor, and the other hybrids' were larger still. In GaN about 0.07 eV of that comes from how the measured ones are defined. Changes within a host were good to 28%, and those over 0.1 eV had the right sign in 96% of pairs. Ten phonon energies were 37% too low, largely as they leave out the ions beyond the cell.", "light": "Missed. All 16 energies were too low, by 0.45 eV on average (17%; DD-r²SCAN's missed by 12% and HISS's by 11%) and by up to 1.3 in ZnO, though changes over 0.2 eV within a host all had the right sign. Ten widths in GaN were within 11% on average, but their order was unreliable.", "cross_sections": "Missed badly. 30 of 44 got a value. The 16 that release under three times their relaxation energy were off by a median factor of 10, and by up to 10⁵. The other 14 were off by a median factor of about 6,000, and by up to 10¹⁰ or more, nearly all too low, as were all 7 at attractive centres.", "barriers": "Missed. The cross-sections' own had a value for only 11, which missed by 0.02 eV on average, or as much as their size. Of the 16 classical barriers on the curves, 8 were under 0.1 eV, and the rest were 0.12 to 2.3 eV. So a high barrier or a small cross-section here doesn't show that the real capture is slow."}, "known_error": "A random sample, of 69 levels of 25 defects, was repeated in HSE06 in a cell about twice as large, at one k-point. In gaps over 2 eV the levels moved by 0.3% of the gap on average, the relaxation energies by 1.5% of their mean and the barriers by 5% of theirs. In narrower gaps those were 1.3%, 7% and 27%, the last mostly in a few cases. Cross-sections typically moved under twofold, but at worst by over 10⁵ (in Ge). By the later, fuller set of those repeats, about one in nine distances between the minima, and one in seven Huang–Rhys factors, moved by 10% or more. Searching 26 crossings in all coordinates changed their barriers by about 20% of their mean, and lowered 5 by over 0.1 eV. In a small cell, VASP's HSE06 repeated 172 sums of the two relaxation energies to 0.3% of their mean in the wider gaps, and to 0.5% in the narrower. In one more it ended in another electronic state, and was 55% higher. A barrier that rests on an extended curve is rough. Searching 61 defects again, with three times the random moves, found a lower state at 7 of their 183 stable charges (4%).", "definitions": "Q is the mass-weighted distance along the straight line from the higher charge's minimum (x = 0) to the lower's (x = 1). A charge's relaxation energy is its energy at the other's structure above its own minimum. Its phonon energy is from the cell's curvature along Q about that minimum, and its Huang–Rhys factor counts the phonons in its relaxation. A barrier on the curves is the least classical energy at which the two states meet, with the carrier at its band's edge. Tunnelling or a crossing off the line can make a real activation energy far lower, and a repulsive centre's field adds to it. Marcus's is (released − λ)²/4λ, for the mean relaxation energy λ, where the two are within twofold. A capture is inverted if it releases more than the final charge's relaxation energy. Light's energies are vertical ones, between the level and that band's edge. They're given where they lie in the gap and both charges keep the carrier on the defect, and don't show that it glows. A width is at half height, for a Gaussian. It takes one vibration along the line for all those in the cell, and so is narrower than they would give wherever soft and stiff ones both take part. A cross-section is for direct capture by many phonons alone, into one final structure, and is the coefficient over √(3kT/m), with the density-of-states mass. It leaves out capture through excited or hydrogen-like states, other vibrations, Auger capture and light, so a real one can be far larger. The carrier is taken to be in its band, though many oxides trap holes by themselves. A host's atom between the sites, with an empty site beside it, has sometimes just swung aside by about 1 Å, with its bonds whole. A small v is a vacancy.", "band_gap_eV": {"HSE06": 2.54, "DD-r²SCAN": 3.35, "HISS": 3.46, "r²SCAN": 1.26}, "level_above_valence_band_eV": {"HSE06": 0.41, "DD-r²SCAN": 0.93, "HISS": 0.95}, "distance_between_the_minima_u½Å": {"HSE06": 2.65, "DD-r²SCAN": 2.79, "HISS": 2.85}, "longest_move_of_an_atom_Å": {"HSE06": 0.16, "DD-r²SCAN": 0.18, "HISS": 0.19}, "part_of_each_relaxation_energy_from_ions_beyond_the_cell_eV": 0.21, "states": [{"charge": 1, "net_spin_μB": 2, "structure_in_HSE06": "One O lies between the sites, with 1 O at 1.31 Å and 2 Zn at 2.22 to 2.24 Å. One O lies between the sites, with 1 O at 1.31 Å and 2 Zn at 2.21 to 2.23 Å. One Li lies 0.36 Å from a 4-fold site of Zn, with 3 O at 1.87 Å. A 4-fold site of Zn is empty, 1.59 Å from the O, 1.61 Å from the O and 3.52 Å from the Li. A 4-fold site of O is empty, 1.03 Å from the O, 2.31 Å from the O and 2.33 Å from the Li. A 4-fold site of O is empty, 2.28 Å from the O, 1.01 Å from the O and 5.30 Å from the Li.", "relaxation_is_a_rough_one_from_an_extended_curve_in": "HSE06 and DD-r²SCAN", "relaxation_energy_eV": {"HSE06": 0.71, "DD-r²SCAN": 0.82, "HISS": 0.94}, "phonon_energy_meV": {"HSE06": 24, "DD-r²SCAN": 25, "HISS": 26}, "Huang_Rhys_factor": {"HSE06": 24.0, "DD-r²SCAN": 27.0, "HISS": 30.0}}, {"charge": 0, "net_spin_μB": 1, "structure_in_HSE06": "One O lies between the sites, with 1 O at 1.30 Å and 2 Zn at 2.20 to 2.24 Å. One O lies between the sites, with 1 O at 1.30 Å and 2 Zn at 2.20 to 2.21 Å. One Li lies 0.35 Å from a 4-fold site of Zn, with 3 O at 1.86 to 1.88 Å. A 4-fold site of Zn is empty, 1.62 Å from the O, 1.63 Å from the O and 3.51 Å from the Li. A 4-fold site of O is empty, 1.04 Å from the O, 2.31 Å from the O and 2.32 Å from the Li. A 4-fold site of O is empty, 2.29 Å from the O, 1.02 Å from the O and 5.29 Å from the Li.", "relaxation_energy_eV": {"HSE06": 0.89, "DD-r²SCAN": 0.99, "HISS": 1.1}, "phonon_energy_meV": {"HSE06": 30, "DD-r²SCAN": 31, "HISS": 32}, "Huang_Rhys_factor": {"HSE06": 26.0, "DD-r²SCAN": 29.0, "HISS": 31.0}}], "electron_capture": {"reaction": "Li_Zn–v_Zn(+1) + e⁻ → Li_Zn–v_Zn(0)", "centre": "attractive", "energy_released_eV": {"HSE06": 2.13, "DD-r²SCAN": 2.42, "HISS": 2.52}, "barrier_rests_on_an_extended_curve_in": "HSE06", "Marcus's_barrier_eV": {"HSE06": 0.55, "DD-r²SCAN": 0.63, "HISS": 0.55}, "emitted_light_eV": {"HSE06": 1.24, "DD-r²SCAN": 1.42, "HISS": 1.42}, "its_width_at_0_K_eV": {"HSE06": 0.45, "DD-r²SCAN": 0.46, "HISS": 0.48}, "absorbed_light_that_frees_the_carrier_eV": {"HISS": 3.45}, "doubts_on_the_cross_section": "An attractive centre often captures much faster through its hydrogen-like states.", "direct_multiphonon_cross_section_at_300_K_cm²": {"HSE06": 3.7e-19, "DD-r²SCAN": 3.7e-20, "HISS": 6.7e-20}, "its_range_among_the_hybrids_in_decades": 1.0, "in_HSE06": {"coupling_eV_per_u½Å": 0.019, "coupling_taken_at": "Li_Zn–v_Zn(+1)", "Sommerfeld_factor_at_300_K": 8.9, "coefficient_at_300_K_cm³_per_s": 8.7e-12, "cross_section_cm²": {"150 K": 2.1e-20, "450 K": 2.8e-18}, "its_activation_energy_near_300_K_eV": 0.13}}, "hole_capture": {"reaction": "Li_Zn–v_Zn(0) + h⁺ → Li_Zn–v_Zn(+1)", "centre": "neutral", "energy_released_eV": {"HSE06": 0.41, "DD-r²SCAN": 0.93, "HISS": 0.95}, "barrier_rests_on_an_extended_curve_in": "HSE06 and DD-r²SCAN", "barrier_on_the_curves_eV": {"HSE06": 0.03, "DD-r²SCAN": 0.0, "HISS": 0.0}, "Marcus's_barrier_eV": {"HSE06": 0.05, "DD-r²SCAN": 0.0, "HISS": 0.0}, "absorbed_light_that_frees_the_carrier_eV": {"HSE06": 1.31, "DD-r²SCAN": 1.93, "HISS": 2.04}, "doubts_on_the_cross_section": "A value over 2.5e-14 cm² passes what s-wave scattering allows at 300 K, so it only shows that the capture is very fast.", "direct_multiphonon_cross_section_at_300_K_cm²": {"HSE06": 1.1e-14, "DD-r²SCAN": 4.6e-14, "HISS": 5.1e-14}, "its_range_among_the_hybrids_in_decades": 0.7, "in_HSE06": {"coupling_eV_per_u½Å": 0.044, "coupling_taken_at": "Li_Zn–v_Zn(+1)", "Sommerfeld_factor_at_300_K": 1.0, "coefficient_at_300_K_cm³_per_s": 1e-07, "cross_section_cm²": {"150 K": 1.2e-14, "450 K": 1e-14}, "its_activation_energy_near_300_K_eV": 0.0}}, "agreement_between_methods": {"the_level_lies": {"in the gap's lower half": "HSE06, DD-r²SCAN and HISS"}, "the_lower_barrier_on_the_curves_is": {"the hole's": "HSE06, DD-r²SCAN and HISS"}, "the_electron's_capture_is": {"inverted": "HSE06, DD-r²SCAN and HISS"}, "the_hole's_capture_is": {"not inverted": "HSE06", "inverted": "DD-r²SCAN and HISS"}, "range_of_λ_among_the_hybrids_as_percent_of_its_mean": 23}, "atoms_in_HSE06": {"orbital_that_takes_the_carrier": "By Löwdin's projections at x = 0.5 and one k-point, which can make like atoms differ, it has 69% on O7 (mostly p), and 13% on the half of the atoms that is furthest from the defect.", "bonds_and_near_distances_that_change_most_Å_from_+1_to_0": ["Zn8–O7 2.015 → 1.887", "Zn6–O7 2.021 → 1.898", "Zn7–O7 1.998 → 1.881", "O2–O7 3.390 → 3.291", "O1–O7 3.378 → 3.281", "O1–O6 3.195 → 3.289", "Zn6–O9 1.977 → 2.045", "O10–Zn7 1.949 → 2.005", "O8–Zn8 1.935 → 1.990"], "shortest_distances_between_a_vacancy's_neighbours_Å": ["O–O 1.31 → 1.30 (3.24 in the perfect crystal)", "O–O 3.19 → 3.29 (3.21 in the perfect crystal)", "O–O 3.20 → 3.29 (3.21 in the perfect crystal)", "O–O 3.38 → 3.28 (3.24 in the perfect crystal)", "O–O 3.39 → 3.29 (3.24 in the perfect crystal)", "O–O 3.49 → 3.48 (3.21 in the perfect crystal)"], "columns": "atom | place at x = 0, in Å from the defect's middle | move to x = 1, in Å | moments at x = 0 and 1, in μB | Bader charges likewise", "nearest_atoms": ["O1 | 0.47 0.21 -0.37 | 0.02 0.01 0.00 | 0.47 0.47 | -0.38 -0.38", "O2 | -0.17 1.34 -0.37 | 0.02 0.01 0.00 | 0.46 0.46 | -0.40 -0.39", "Li1 | 0.72 -2.97 0.60 | -0.02 0.01 -0.01 | 0.00 0.00 | 0.89 0.89", "O3 | 0.73 -2.65 2.44 | 0.00 0.00 0.00 | 0.00 0.00 | -1.35 -1.35", "O4 | -0.87 -3.58 -0.16 | -0.01 -0.01 0.01 | 0.00 0.00 | -1.35 -1.35", "O5 | 2.33 -3.56 -0.15 | -0.01 0.00 0.00 | 0.00 0.00 | -1.35 -1.35", "O6 | -0.90 0.17 2.51 | 0.03 0.01 0.11 | 0.02 0.00 | -1.28 -1.29", "Zn1 | 2.49 0.32 0.55 | 0.00 0.01 0.00 | 0.01 0.01 | 1.31 1.30", "Zn2 | 0.95 3.00 0.55 | 0.01 0.00 0.00 | 0.01 0.01 | 1.30 1.30", "Zn3 | -0.86 1.98 -2.39 | -0.01 -0.03 0.02 | 0.01 0.01 | 1.31 1.31", "Zn4 | 0.69 -0.75 -2.39 | -0.02 0.00 0.01 | 0.01 0.01 | 1.31 1.31", "O7 | -2.72 -0.90 -0.27 | 0.11 0.07 0.04 | 0.82 0.00 | -0.77 -1.29", "Zn5 | -2.83 3.14 0.63 | -0.01 -0.03 -0.01 | 0.00 0.00 | 1.27 1.26", "O8 | -0.95 0.12 -2.90 | -0.01 -0.01 -0.01 | 0.00 0.00 | -1.29 -1.30", "Zn6 | -2.44 -2.74 0.52 | 0.00 0.15 -0.06 | 0.02 0.00 | 1.32 1.30", "Zn7 | -4.19 0.19 0.52 | 0.12 -0.08 -0.05 | 0.02 0.00 | 1.32 1.31", "Zn8 | -2.53 -0.80 -2.27 | -0.01 -0.01 0.16 | 0.02 0.00 | 1.33 1.30", "O9 | -4.11 -3.56 -0.15 | -0.01 -0.03 0.01 | 0.03 0.00 | -1.29 -1.31", "O10 | -5.74 -0.78 -0.17 | -0.03 0.01 0.01 | 0.03 0.00 | -1.29 -1.31"]}, "curves_in_HSE06": {"columns": "x | Q in u½Å | the cell's energy in eV above its own minimum, of Li_Zn–v_Zn(+1) | of Li_Zn–v_Zn(0). Brackets mark a point that the curve leaves out, as one charge's electrons are changing their state there or before it, and a dash one that wasn't obtained.", "points": ["-2.38 | -6.30 | 2.584 | –", "-1.72 | -4.55 | 1.387 | –", "-1.11 | -2.94 | 0.594 | (2.655)", "-0.54 | -1.44 | 0.145 | 1.553", "0.00 | 0.00 | 0.000 | 0.686", "0.25 | 0.66 | 0.030 | 0.395", "0.50 | 1.33 | 0.115 | 0.180", "0.75 | 1.99 | (0.239) | 0.046", "1.00 | 2.65 | (0.373) | 0.000", "1.44 | 3.82 | (0.644) | 0.150", "1.87 | 4.96 | (1.126) | 0.613", "2.30 | 6.10 | – | 1.413", "2.74 | 7.26 | – | 2.614"]}, "host_crystal": {"primitive_cell_Å": ["3.2354 0.0000 0.0000", "-1.6177 2.8020 0.0000", "0.0000 0.0000 5.2115"], "supercell_matrix": [[2, 4, -1], [1, -3, -1], [-4, -3, -1]], "nearest_image_Å": 12.4, "means_over_directions_in_r²SCAN": {"optical_permittivity": 4.36, "static_permittivity": 9.08, "mean_longitudinal_optical_phonon_meV": 70}, "masses_of_one_band_and_valley_in_HSE06": {"electron": {"density_of_states": 0.25, "harmonic_mean": 0.25}, "hole": {"density_of_states": 1.7, "harmonic_mean": 0.7}}}, "notes_on_the_results": {"notes_with_values_in_HSE06_unless_they_name_another_method": ["In r²SCAN a carrier spread over the cell on relaxing, so there are no values."]}, "run_times": ["HSE06 relaxation and search for lower electronic states in our DFT code, 3 runs (139 atoms): 23 to 43 s each on one H100.", "HSE06 in our DFT code: both charges' relaxations, the points of both curves, and the searches for lower electronic states (139 atoms): 201 s on one H100.", "HSE06 relaxation of the perfect supercell, and band edges in the primitive cell, in our DFT code (140 atoms): 13 s on one H200.", "HSE06 electron–phonon couplings with the band edges in our DFT code (139 atoms): 146 s on one H100.", "DD-r²SCAN in our DFT code: both charges' relaxations, the points of both curves, and the searches for lower electronic states (139 atoms): 332 s on one H100.", "DD-r²SCAN relaxation of the perfect supercell, and band edges in the primitive cell, in our DFT code (140 atoms): 17 s on one H200.", "HISS in our DFT code: both charges' relaxations, the points of both curves, and the searches for lower electronic states (139 atoms): 287 s on one H100.", "HISS relaxation of the perfect supercell, and band edges in the primitive cell, in our DFT code (140 atoms): 26 s on one H200.", "r²SCAN in our DFT code: both charges' relaxations, the points of both curves, and the searches for lower electronic states (139 atoms): 1,121 s on 32 vCPUs (AMD EPYC 9755).", "r²SCAN relaxation of the perfect supercell, and band edges in the primitive cell, in our DFT code (140 atoms): 12 s on 32 vCPUs (AMD EPYC)."]}